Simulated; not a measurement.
{"formula": "TlMnCrO6", "space_group": "C2", "property": "Bader charges", "method": {"name": "r²SCAN+U (U = 1.7 eV on Mn and 1 eV on Cr), with Bader's analysis of the density", "program": "our DFT code", "known_error": "In our tests on over 100 crystals, our DFT code's and VASP's mean charges of an element differed by 0.01 e in the median, and by about 0.3 e at most, in perchlorates, where our DFT code's match a calculation with all the electrons."}, "notes": ["A Bader charge is not an oxidation state: in a salt it's usually smaller, and in an alloy it also counts how the atoms share the space.", "Our own script averages the atoms' charges, and gives any maximum of the density on a bond between two like atoms of a non-metal or metalloid to those atoms.", "The values leave out spin–orbit coupling.", "The remaining notes are on the crystal's structure and ground state.", "In our tests on oxides, the gap in r²SCAN with a U missed measured ones by 0.5 eV on average, and was about as often too wide as too narrow.", "r²SCAN+U can choose the wrong magnetic order, or give one to a crystal that really has none."], "structure": {"cell": {"a": 4.923, "b": 8.605, "c": 4.692, "beta": 91.11}, "sites": [["Tl", "2a", 0, 0, 0], ["Mn", "2b", 0, 0.6631, 0.5], ["Cr", "2b", 0, 0.3354, 0.5], ["O", "4c", 0.1257, 0.4951, 0.2817], ["O", "4c", 0.1831, 0.1827, 0.2776], ["O", "4c", 0.1903, 0.8114, 0.2836]], "relaxed_in": "r²SCAN+U (U = 1.7 eV on Mn and 1 eV on Cr)", "starting_structure": "a calculated one from the Alexandria database"}, "values": {"mean_charges_e": {"Tl": 1.76, "Mn": 2.03, "Cr": 2.19, "O": -1.0}, "mean_basin_volumes_Å3": {"Tl": 15.3, "Mn": 6.5, "Cr": 6.2, "O": 11.9}}, "ground_state": {"method": "r²SCAN+U", "program": "our DFT code", "energy_above_hull_meV_per_atom": 75, "magnetic_order": "ferromagnetic"}, "run_times": {"this_property": ["Our DFT code, r²SCAN+U single point with Bader charges (9 atoms, 8×8×8 k-mesh, spin-polarised): 19 s on 16 vCPUs (AMD EPYC)."]}}